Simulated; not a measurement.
{"material": "amorphous Ga₀.₆Sc₀.₄O₁.₅ on GaN", "family": "amorphous insulators on GaN and silicon carbide", "design": {"channel": "GaN", "host": "Ga", "guest": "Sc", "share": 0.4, "nitrogen": 0}, "what": "band alignment of amorphous Ga₀.₆Sc₀.₄O₁.₅ on GaN(0001)", "method": "The line-up is the mean of 10 stacks in r²SCAN, and the insulator's edges are the median of 6 vibrating cells in dielectric-dependent PBE0. All were quenched with the learned potential PET-MAD. The channel's edges are HSE06's, with spin–orbit coupling. The code is our DFT code, but for the channel's lattice and spin–orbit shift and the permittivity, which are VASP's. The interfaces are abrupt, with no interlayer. A stack has a gap if r²SCAN gives it over 0.3 eV at its one k-point. The others are averaged in, and the barriers are unsound if they are the majority. The optical permittivity is from r²SCAN in VASP.", "check_against_measurements": {"summary": "Barriers for holes were compared with 18 photoemission values from three groups, mostly of simple oxides on GaN. A change of insulator within one group's values was 0.63 eV off, against 1.03 eV for predicting no change, but among the metal oxides alone it was hardly better than predicting no change. Barriers for electrons failed the same check (1.6 eV off, no better than no change), and oxynitrides, the interface's own dipole and the other properties are unchecked.", "properties": {"barrier for holes": {"bar": "missed, with an error in a change of 0.63 eV, where 0.5 was allowed and predicting no change gives 1.03", "least_change_taken_as_resolved": "0.65 eV"}}, "failed": {"barrier for electrons": "an error in a change of 1.63 eV, against a bar of 0.50 and 1.60 for predicting no change"}}, "known_limit": "Against 12 measured cases on GaN and SiC, ten of this method's conduction edges were within about 0.8 eV, as often high as low. MgO's was about 3 eV too low, and that of an oxide of Al and Ti 1.5 eV too high. So a change in the barrier for electrons between insulators was no better than predicting none.", "caveats": ["By our own rule, a cell is partly crystallised if its cations' strongest Bragg peak is over half a perfect crystal's. Glassy ones have 0.15 to 0.4 of it, and some lie between.", "The hybrid's gaps of these glasses can miss those of real films by about 2 eV either way. Silica's is 9.9 eV against a measured 8.9 (Afanas'ev and Stesmans, 2000), and MgO's barriers on GaN are 2.3 eV for holes and 0.1 for electrons, against a measured 1.2 and 2.8 (Supardan and colleagues, 2019)."], "against_photoemission": "This very pair wasn't compared. In the check's Ga₂O₃ on GaN, the insulator's conduction edge over the channel's valence edge is 0.38 eV below one group's measured value, and the barrier for holes is within 0.1 eV of one group's measured value. This design may miss by another amount.", "percent_of_stacks_with_a_gap": 100.0, "channel_gap_ev": 3.154, "values": {"electron_barrier_ev": 1.024, "hole_barrier_ev": 1.173, "insulator_gap_ev": 5.351, "density_g_cm3": 4.433, "optical_permittivity": 3.64}, "standard_errors_of_sampling": {"electron_barrier_ev": 0.097, "hole_barrier_ev": 0.068, "insulator_gap_ev": 0.066, "density_g_cm3": 0.015, "optical_permittivity": 0.013}, "partly_crystallised_but_counted_with_the_rest": {"stacks": "0 of 10", "cells_of_the_glass": "0 of 6"}, "definitions": "The barrier for holes is the channel's valence edge less the insulator's, and that for electrons is the insulator's conduction edge less the channel's. By our own rule, the glass's valence edge passes over one filled level for every 20 anions, which in oxides usually puts it 0.2 to 0.7 eV under the highest, and with nitrogen can put it further. Its conduction edge passes over up to as many empty levels that are spread over fewer than ten atoms.", "run_times": ["r²SCAN and HSE06 on the channel's crystal in our DFT code (4 atoms): 11 s on 16 vCPUs (Intel Xeon).", "melt, quench and vibrations of the glass with PET-MAD, 6 runs (120 atoms): 2,672 to 3,173 s each on 4 vCPUs (AMD EPYC).", "r²SCAN relaxation of the glass in our DFT code, 6 runs (120 atoms): 121 to 399 s each on 16 vCPUs (AMD EPYC, Intel Xeon).", "levels of the glass in our DFT code, once with HSE06 and twice with dielectric-dependent PBE0, 6 runs (120 atoms): 369 to 924 s each on 16 vCPUs (AMD EPYC, Intel Xeon).", "melt and quench of the insulator on the channel with PET-MAD, 10 runs (302 atoms): 1,100 to 2,052 s each on 16 vCPUs (AMD EPYC, Intel Xeon).", "r²SCAN relaxation of the stack in our DFT code, 10 runs (392 atoms): 289 to 1,591 s each on 16 vCPUs (AMD EPYC, Intel Xeon)."]}